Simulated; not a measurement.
{"formula": "Mg2Pd5ZnB2", "space_group": "P4/mbm", "property": "orbital make-up of the electronic states", "method": {"name": "r²SCAN, with Löwdin's projections of the states", "program": "our DFT code", "known_error": "In our tests on 61 crystals, our DFT code and VASP agreed within 0.05 eV on a centre and 1 point on a share nine times in ten, but another choice of orbitals often changes a share by 10 to 60% of itself, and typically moves a centre by 0.1 eV, or by 0.3 for an early metal's d and 0.7 for a metal's p."}, "notes": ["Our DFT code projects the states on free atoms' orbitals, made orthogonal by Löwdin's method, and our own script averages over energy, so counts and shares are approximate.", "A shell's centre is the mean energy of the middle 80% of its filled states, over all its element's atoms, and its marks are the means around their 10% and 90% points. Its count includes its share of the bonds, so a formally empty shell has one too.", "In our tests against measurement (in arXiv:1505.05245 and arXiv:2007.11150), r²SCAN put the d states of Zn and Cd 1.6 to 3.2 eV too high.", "Energies are from the Fermi level, and states are counted down to −12 eV, or −17 for Zn 3d and B 2p. A shell may have gaps between its marks, so its centre is a mean and needn't be a level. Weight in a distant band can pull a mark far out, and the centre too.", "Densities of states are of both spins, and are converged to about 5%, except beside narrow peaks and in dips. Those at the Fermi level are averaged over about 0.1 eV, so beside a steep edge they take in its tail.", "The rest of the states lies in shells that aren't named, such as most elements' outer s, or in no orbital, as between the atoms. Most metals' empty p shells aren't projected on, so their neighbours' counts and shares take in part of that weight."], "structure": {"cell": {"a": 9.332, "c": 3.08}, "sites": [["Mg", "4g", 0.1751, 0.6751, 0], ["Pd", "2c", 0, 0.5, 0.5], ["Pd", "8j", 0.0727, 0.2157, 0.5], ["Zn", "2a", 0, 0, 0], ["B", "4g", 0.3738, 0.8738, 0]], "relaxed_in": "r²SCAN", "starting_structure": "a calculated one from the Alexandria database"}, "values": {"filled_shells": {"Pd 4d": {"electrons_per_atom": 9.3, "centre_eV": -4.02, "lower_mark_eV": -6.2, "upper_mark_eV": -2.3}, "Zn 3d": {"electrons_per_atom": 10.0, "centre_eV": -7.57, "lower_mark_eV": -7.8, "upper_mark_eV": -6.8}, "B 2p": {"electrons_per_atom": 2.6, "centre_eV": -4.63, "lower_mark_eV": -7.0, "upper_mark_eV": -0.8}}, "states_at_the_fermi_level_per_eV_per_atom": 0.42, "mean_states_per_eV_per_atom_in_ranges_from_the_fermi_level": {"−1.5 to 0 eV": 0.28, "−0.3 to 0 eV": 0.31, "0 to 0.3 eV": 0.39, "0 to 1.5 eV": 0.31}, "shares_at_the_fermi_level_percent": {"Pd 4d": 38, "B 2p": 24, "the rest": 37}, "states_at_the_fermi_level_per_eV_per_atom_of_its_element": {"Pd 4d": 0.32, "Zn 3d": 0.005, "B 2p": 0.51}}, "ground_state": {"method": "r²SCAN", "program": "our DFT code", "energy_above_hull_meV_per_atom": 78, "magnetic_order": "none"}, "notes_on_the_results": {"notes": ["Within 1.5 eV of the Fermi level the density of states, per eV and atom and averaged over about 0.1 eV, is highest (0.42) at the Fermi level. Within 1.5 eV of the Fermi level it is lowest (0.22) at the lower end of that range."]}, "run_times": {"this_property": ["Our DFT code, r²SCAN single point with density of states (20 atoms, 192 k-points, 1,029-point k-mesh for the density of states): 41 s on 16 vCPUs (Intel Xeon)."]}}